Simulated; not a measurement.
{"material": "amorphous Al₆₀Ti₄₀ oxide", "nominal_atomic_percent": {"Al": 22.22, "O": 62.96, "Ti": 14.81}, "how_its_cells_were_made": "The learned potential PET-MAD-S 1.6 cooled 6 melts of about 99 atoms (starting temperature 3000 to 3500 K) at 65 to 77 K/ps, with its pressure corrected to DFT's, to 45% of their starting temperature, and then to 300 K in a few ps. VASP, in r²SCAN+rVV10 without spin, then relaxed each glass's atoms and volume at 0 K. Springs kept the hot anions from pairing. So fast a quench leaves more disorder than a real glass has, and the composition may really crystallise or unmix.", "cells": 6, "density": {"method": "The volume that VASP's r²SCAN+rVV10 gave after the learned potential's quench.", "known_error": "It was 4% from the measured density (root mean square) in 45 oxide glasses and dense films.", "g_per_cm3": 3.54}, "thermal_conductivity": {"method": "Calculated by the harmonic theory of Allen and Feldman, in r²SCAN+rVV10 without spin, by our plane-wave PAW DFT code. That relaxed each cell's atoms again at its volume, to 0.003 eV/Å, and found its force constants by perturbation theory, at 500 eV and Γ. They were interpolated to 4×4×4 wavevectors, with the long-ranged forces of the Born charges. A mode's diffusivity sums its couplings to the others by the heat flux, and we gave that sum's delta function a Gaussian's standard deviation of 1.4 to 1.5 meV, which is four spacings of the lower half of the modes. The modes have Bose–Einstein statistics, and the structure is frozen at every temperature. Anharmonicity, the long free paths of sound waves, any electrons' heat and a film's interfaces are left out.", "known_error": "It usually reads low, and it failed its check on films. For about 55 bulk oxide glasses at room temperature, it gave a median 0.8 of the measured value, and 0.65 to 1.1 for eight in ten. About a quarter of those were measured as diffusivities, which we multiplied by our own heat capacities. For 19 oxide and nitride films the median was 0.8 too, but that range was 0.5 to 1.6, and it predicted the changes between one laboratory's films no better than assuming none. In–Zn and In–Ga–Zn oxides read 0.45 to 0.75, and no oxide of Hf or Zr could be checked. Other temperatures are nearly unchecked, and the cold values can be much lower still, as Si₃N₄'s was at 100 K.", "numerical_tests": "In tests on three to fourteen oxide cells each, other k-points, a higher cutoff or HSE06 moved the value at 300 K by under 2%. Twice the atoms moved Al₂O₃'s by 2%, and SiO₂'s by −1 ± 8%. VASP's force constants, with our own sum, agreed within 3% in two cells.", "cautions": ["Some of these results are doubtful; see the notes after them."], "at_300_k_w_per_m_k": 1.38, "its_standard_error_over_the_cells": 0.02, "by_cell_at_300_k_w_per_m_k": {"1": 1.28, "2": 1.36, "3": 1.44, "4": 1.37, "5": 1.37, "6": 1.43}, "thermal_diffusivity_at_300_k_mm2_per_s": 0.533, "by_temperature_w_per_m_k": {"100 K": 0.544, "150 K": 0.849, "200 K": 1.08, "250 K": 1.25, "300 K": 1.38, "400 K": 1.53, "500 K": 1.63, "600 K": 1.68}, "notes_on_the_results": {"cautions": ["In cell 2, some interpolated modes away from Γ are imaginary, and are left out."]}}, "minimum_thermal_conductivity": {"method": "Cahill and Pohl's formula, for comparison, with the speeds of sound from Voigt's averages of VASP's r²SCAN+rVV10 elastic constants. For those a learned potential proposed how the ions follow a strain.", "known_error": "For about 75 oxides and nitrides, the value at 300 K was a median 1.0 times the measured one, and 0.7 to 1.6 for eight in ten. Such cells' Young's moduli average about a fifth under the measured ones, so the speeds are probably a tenth low.", "longitudinal_and_transverse_speeds_km_per_s": [7.49, 3.96], "at_300_k_w_per_m_k": 1.4, "at_high_temperature_w_per_m_k": 1.7}, "thermodynamics": {"method": "Our harmonic sums over the same r²SCAN+rVV10 modes of our DFT code, at constant volume.", "known_error": "They weren't checked against measurements. They leave out anharmonicity, expansion, the glass transition and the configurational entropy.", "heat_capacity_j_per_g_k": {"100 K": 0.223, "150 K": 0.387, "200 K": 0.529, "250 K": 0.641, "300 K": 0.729, "400 K": 0.846, "500 K": 0.916, "600 K": 0.959}, "vibrational_entropy_at_300_k_j_per_k_and_mole_of_atoms": 14.5, "zero_point_energy_mev_per_atom": 84.4}, "vibrations": {"method": "Our sums over the same harmonic r²SCAN+rVV10 modes and Allen–Feldman diffusivities of our DFT code, with the cells pooled. A participation ratio is 1 where all atoms share a mode's energy equally.", "known_error": "They weren't checked against measurements. In four cells of various glasses, VASP's wavenumbers agreed within about 5 cm⁻¹ (root mean square). So small a cell describes the lowest band poorly, and overstates a localised mode's participation ratio.", "columns": ["per cent of the modes", "their mean diffusivity in mm²/s", "per cent of the conductivity at 300 K", "their mean participation ratio at Γ", "per cent of the infrared intensity at Γ, by the Born charges of every cell"], "by_wavenumber_per_cm": {"0 to 100": [2.8, 1.228, 9.5, 0.32, 0.7], "100 to 200": [12.0, 0.679, 21.6, 0.43, 2.9], "200 to 300": [16.1, 0.581, 23.0, 0.48, 8.7], "300 to 400": [15.3, 0.537, 18.2, 0.49, 14.7], "400 to 500": [13.4, 0.459, 11.8, 0.46, 16.7], "500 to 600": [12.5, 0.374, 7.5, 0.43, 21.2], "600 to 700": [10.0, 0.304, 4.0, 0.36, 15.6], "700 to 800": [8.6, 0.281, 2.5, 0.3, 10.9], "800 to 900": [6.4, 0.278, 1.5, 0.22, 5.7], "900 to 1000": [2.6, 0.24, 0.4, 0.1, 2.8], "1000 to 1100": [0.3, 0.076, 0.0, 0.03, 0.3]}}, "dielectric_response": {"method": "Perturbation theory in r²SCAN+rVV10 by our DFT code, on a shifted 2×2×2 mesh, with the ions' part from the harmonic modes at Γ. One soft mode can dominate that part in a cell, so these are medians over every cell.", "known_error": "These weren't themselves checked against measurements. In 356 oxide cells both constants were a median 2% above those of a method in VASP, whose static constant erred by about 25% against measured oxides. That one was 1.6 to 1.8 times too high for five of nine films with much La or Zr, and only 0.4 to 0.6 of the four highest measured constants, those of Nb₂O₅, SrTa₂O₆, LaLuO₃ and a bismuth borate.", "electronic_dielectric_constant": 3.9, "static_dielectric_constant": 15.6, "mean_born_charges_e": {"Al": 3.06, "O": -2.16, "Ti": 4.54}}, "run_times": ["r²SCAN+rVV10 relaxation, perturbation theory with a field and Allen–Feldman sums in our DFT code, 6 runs (97 to 100 atoms): 355 to 449 s each on 16 vCPUs (AMD EPYC)."]}